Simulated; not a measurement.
{"formula": "ScV2Al4", "space_group": "I4/mmm", "property": "plasma frequency and Fermi velocity", "method": {"name": "r²SCAN", "program": "The DFT code and BoltzTraP2 26.3.1", "known_error": "In our tests on 28 metals, its plasma frequencies missed the measured ones by 13% in the median and were mostly too high, most of all in the magnets Fe and FeSn, at 1.7 and 2.6 times the measured."}, "notes": ["BoltzTraP2 interpolated the bands from 100 irreducible k-points. The sums over the Fermi surface are at 300 K, without spin–orbit coupling. The plasma frequency is Drude's, unscreened. All electrons are taken to have one mean free path λ, which isn't calculated. Correlations that make electrons heavier are left out.", "These are the figures of the magnetic order that is given, and can change much with that order."], "caution": "The crystal's structure or ground state is in some doubt; see the notes after the results.", "structure": {"cell": {"a": 6.597, "c": 5.211}, "sites": [["Sc", "2a", 0, 0, 0], ["V", "4d", 0, 0.5, 0.25], ["Al", "8h", 0.3015, 0.3015, 0]], "relaxed_in": "r²SCAN", "starting_structure": "a calculated one, made by putting other elements into a structure from the Materials Project or the Crystallography Open Database and relaxing it with the learned potential PET-OMat"}, "values": {"plasma_frequency_eV": 2.82, "rms_fermi_velocity_1e5_m_per_s": 3.74, "resistivity_times_mean_free_path_1e-16_ohm_m2": 23.6, "lowest_plasma_frequency_eV": 1.93, "highest_plasma_frequency_eV": 3.18, "resistivity_times_mean_free_path_along_best_axis_1e-16_ohm_m2": 18.7, "resistivity_times_mean_free_path_along_worst_axis_1e-16_ohm_m2": 49.8}, "ground_state": {"method": "r²SCAN", "program": "dft", "energy_above_hull_meV_per_atom": 0, "magnetic_order": "antiferromagnetic"}, "notes_on_the_results": {"notes": ["The plasma frequency is 3.18 eV in the ab plane and 1.93 along c, with a root mean square of 2.82. On their own k-mesh, these sums have 0.35 states per eV and atom at the Fermi level.", "The resistivity times λ is 18.7 × 10⁻¹⁶ Ω m² in the ab plane and 49.8 along c, with a harmonic mean of 23.6.", "The remaining notes are on the crystal's structure and ground state.", "Only some starts reach its moments, and DFT often gives such a metal moments that the real one lacks, so this one's may not be real."]}, "run_times": {"this_property": ["r²SCAN single point with band energies, 3 runs (14 atoms, 384 k-points, spin-polarised): from 15 s (bands at 42 k-points) to 30 s (bands at 320 k-points) on 16 vCPUs (AMD EPYC), summing to 64 s.", "BoltzTraP2, band interpolation and Boltzmann transport, 2 runs (14 atoms, 14 bands): 5 s (42 irreducible k-points) and 6 s (100 irreducible k-points) on 4 vCPUs (AMD EPYC).", "Together these used 18 vCPU-minutes."]}}